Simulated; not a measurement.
{"series": "Ions by the loss of CO from M(CO)2(N2), in the gas", "what_changes": "the central atom, M", "about": "These values are gathered from the members' own records, and the series may have further members that aren't given here. A pair of members is compared in the methods that have both. The methods disagree on it if two put it in opposite orders, each by more than any stated margin, and it's otherwise too close to tell if one is within that margin. Signs are counted likewise. A percentage is null where the mean size is within the margin. Agreement between methods doesn't show that they're right.", "quantities": [{"quantity": "the threshold at 0 K of dissociative ionisation, in eV", "methods_and_checks": ["A threshold is the least energy that an electron has to bring for the parts at rest, with no barrier or resonance calculated, and a negative one means that the step gives out energy. Single points in PySCF, in a triple-zeta basis with diffuse functions (quadruple zeta for CCSD(T)), on ωB97X-D3(BJ) structures, with a shared spin–orbit shift and, unless the value is vertical, zero-point energy. A member may never have been made. Each ion has the lowest form that any start reached. Other isomers weren't searched for, and may lie lower. The check that follows covers only the members that are marked as within it. On 16 measured thresholds of dissociative ionisation (of halomethanes, three hydrides and three carbonyls), ωB97M-V is off by a mean of 0.25 eV (2.1%), which passes the limit of 3% that was set beforehand, as do its trends."], "members": [{"member": "e⁻ + Mo(CO)2(N2) → Mo(CO)(N2)⁺ + CO + 2 e⁻", "note": "CCSD(T) is unsure, since its triples move it by 1.08 eV for this value.", "ωB97M-V": 8.1, "PBE0-D3(BJ)": 8.87, "r²SCAN-D4": 9.24, "B2GP-PLYP-D3(BJ)": 8.98, "CCSD(T)": 8.43}, {"member": "e⁻ + W(CO)2(N2) → W(CO)(N2)⁺ + CO + 2 e⁻", "note": "CCSD(T) is unsure, since its triples move it by 1.00 eV for this value.", "ωB97M-V": 8.82, "PBE0-D3(BJ)": 9.66, "r²SCAN-D4": 10.0, "B2GP-PLYP-D3(BJ)": 9.82, "CCSD(T)": 9.16}, {"member": "e⁻ + Ru(CO)2(N2) → Ru(CO)(N2)⁺ + CO + 2 e⁻", "note": "ωB97M-V is 0.46 eV from CCSD(T) for this value, so the main value is unsure. CCSD(T) is unsure, since its triples move it by 0.90 eV for this value.", "ωB97M-V": 8.79, "PBE0-D3(BJ)": 9.33, "r²SCAN-D4": 9.77, "B2GP-PLYP-D3(BJ)": 9.67, "CCSD(T)": 9.26}, {"member": "e⁻ + Ni(CO)2(N2) → Ni(CO)(N2)⁺ + CO + 2 e⁻", "note": "ωB97M-V is 0.85 eV from CCSD(T) for this value, so the main value is unsure. CCSD(T) is unsure, since its triples move it by 1.46 eV for this value. Its own record has more doubts.", "ωB97M-V": 8.2, "PBE0-D3(BJ)": 8.68, "r²SCAN-D4": 9.78, "B2GP-PLYP-D3(BJ)": 10.44, "CCSD(T)": 9.06}], "agreement": {"margin": 0.05, "all methods": {"on_each_member's_sign": {"agree": 4, "disagree": 0}, "on_each_pair's_order": {"agree": 2, "disagree": 4}}, "PBE0-D3(BJ) against ωB97M-V": {"on_each_member's_sign": {"agree": 4, "disagree": 0}, "on_each_pair's_order": {"agree": 4, "disagree": 1, "too_close_to_tell": 1}, "mean_difference": 0.658, "mean_absolute_difference_as_percent_of_the_mean_size": 7.8, "mean_absolute_difference_in_changes_between_members_as_percent_of_their_mean_size": 47.6}, "r²SCAN-D4 against ωB97M-V": {"on_each_member's_sign": {"agree": 4, "disagree": 0}, "on_each_pair's_order": {"agree": 4, "disagree": 0, "too_close_to_tell": 2}, "mean_difference": 1.22, "mean_absolute_difference_as_percent_of_the_mean_size": 14.4, "mean_absolute_difference_in_changes_between_members_as_percent_of_their_mean_size": 66.9}, "B2GP-PLYP-D3(BJ) against ωB97M-V": {"on_each_member's_sign": {"agree": 4, "disagree": 0}, "on_each_pair's_order": {"agree": 3, "disagree": 2, "too_close_to_tell": 1}, "mean_difference": 1.25, "mean_absolute_difference_as_percent_of_the_mean_size": 14.7, "mean_absolute_difference_in_changes_between_members_as_percent_of_their_mean_size": 152.7}, "CCSD(T) against ωB97M-V": {"on_each_member's_sign": {"agree": 4, "disagree": 0}, "on_each_pair's_order": {"agree": 5, "disagree": 0, "too_close_to_tell": 1}, "mean_difference": 0.5, "mean_absolute_difference_as_percent_of_the_mean_size": 5.9, "mean_absolute_difference_in_changes_between_members_as_percent_of_their_mean_size": 62.5}}}, {"quantity": "the threshold at 0 K of dissociative attachment, with the electron on what remains, in eV", "methods_and_checks": ["A threshold is the least energy that an electron has to bring for the parts at rest, with no barrier or resonance calculated, and a negative one means that the step gives out energy. Single points in PySCF, in a triple-zeta basis with diffuse functions (quadruple zeta for CCSD(T)), on ωB97X-D3(BJ) structures, with a shared spin–orbit shift and, unless the value is vertical, zero-point energy. A member may never have been made. Each ion has the lowest form that any start reached. Other isomers weren't searched for, and may lie lower. Thresholds of attachment aren't checked against measurements."], "members": [{"member": "e⁻ + Mo(CO)2(N2) → Mo(CO)(N2)⁻ + CO", "note": "The methods disagree on the spin of Mo(CO)(N2)⁻: the doublet is lower in B2GP-PLYP-D3(BJ), by up to 0.51 eV. The relaxed Mo(CO)(N2)⁻ is taken as the quartet in every method. The double hybrid lies 0.85 eV outside the other functionals' range for this value. Either side may be wrong, as where one determinant describes a species badly. Its own record has more doubts.", "ωB97M-V": 1.28, "PBE0-D3(BJ)": 1.12, "r²SCAN-D4": 0.98, "B2GP-PLYP-D3(BJ)": 2.13, "CCSD(T)": 1.21}, {"member": "e⁻ + W(CO)2(N2) → W(CO)(N2)⁻ + CO", "note": "In ωB97M-V, W(CO)(N2)⁻ is a mixture of spins (⟨S²⟩ is 1.15, against 0.75 for a pure doublet), and no energy is corrected for that.", "ωB97M-V": 0.99, "PBE0-D3(BJ)": 1.28, "r²SCAN-D4": 1.28, "B2GP-PLYP-D3(BJ)": 1.33, "CCSD(T)": 0.86}, {"member": "e⁻ + Ru(CO)2(N2) → Ru(CO)(N2)⁻ + CO", "ωB97M-V": 0.48, "PBE0-D3(BJ)": 0.57, "r²SCAN-D4": 0.53, "B2GP-PLYP-D3(BJ)": 0.5, "CCSD(T)": 0.41}, {"member": "e⁻ + Ni(CO)2(N2) → Ni(CO)(N2)⁻ + CO", "note": "The double hybrid lies 2.31 eV outside the other functionals' range for this value. Either side may be wrong, as where one determinant describes a species badly. In the reference determinant of CCSD(T), Ni(CO)(N2)⁻ is a mixture of spins (⟨S²⟩ is 1.18, against 0.75 for a pure doublet), which makes CCSD(T) and B2GP-PLYP-D3(BJ) less sure.", "ωB97M-V": 0.91, "PBE0-D3(BJ)": 0.82, "r²SCAN-D4": 0.93, "B2GP-PLYP-D3(BJ)": 3.24, "CCSD(T)": 1.23}], "agreement": {"margin": 0.05, "all methods": {"on_each_member's_sign": {"agree": 4, "disagree": 0}, "on_each_pair's_order": {"agree": 3, "disagree": 3}}, "PBE0-D3(BJ) against ωB97M-V": {"on_each_member's_sign": {"agree": 4, "disagree": 0}, "on_each_pair's_order": {"agree": 5, "disagree": 1}, "mean_difference": 0.0325, "mean_absolute_difference_as_percent_of_the_mean_size": 17.2, "mean_absolute_difference_in_changes_between_members_as_percent_of_their_mean_size": 61.7}, "r²SCAN-D4 against ωB97M-V": {"on_each_member's_sign": {"agree": 4, "disagree": 0}, "on_each_pair's_order": {"agree": 4, "disagree": 1, "too_close_to_tell": 1}, "mean_difference": 0.015, "mean_absolute_difference_as_percent_of_the_mean_size": 18.0, "mean_absolute_difference_in_changes_between_members_as_percent_of_their_mean_size": 72.6}, "B2GP-PLYP-D3(BJ) against ωB97M-V": {"on_each_member's_sign": {"agree": 4, "disagree": 0}, "on_each_pair's_order": {"agree": 4, "disagree": 2}, "mean_difference": 0.885, "mean_absolute_difference_as_percent_of_the_mean_size": 96.7, "mean_absolute_difference_in_changes_between_members_as_percent_of_their_mean_size": 300.0}, "CCSD(T) against ωB97M-V": {"on_each_member's_sign": {"agree": 4, "disagree": 0}, "on_each_pair's_order": {"agree": 4, "disagree": 1, "too_close_to_tell": 1}, "mean_difference": 0.0125, "mean_absolute_difference_as_percent_of_the_mean_size": 16.1, "mean_absolute_difference_in_changes_between_members_as_percent_of_their_mean_size": 54.4}}}]}